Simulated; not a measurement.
{"formula": "Bi2CuO4", "space_group": "I4cm", "property": "Bader charges", "method": {"name": "r²SCAN+U (U = 3 eV on Cu), with Bader's analysis of the density", "program": "our DFT code", "known_error": "In our tests on over 100 crystals, our DFT code's and VASP's mean charges of an element differed by 0.01 e in the median, and by about 0.3 e at most, in perchlorates, where our DFT code's match a calculation with all the electrons."}, "notes": ["A Bader charge is not an oxidation state: in a salt it's usually smaller, and in an alloy it also counts how the atoms share the space.", "Our own script averages the atoms' charges, and gives any maximum of the density on a bond between two like atoms of a non-metal or metalloid to those atoms.", "The values leave out spin–orbit coupling.", "The remaining notes are on the crystal's structure and ground state.", "A real form can lie above another if it is made at high pressure or temperature. DFT can also misrank two forms, as r²SCAN puts rutile above anatase, and hcp Co above bcc.", "In our tests on ten oxides and oxychlorides of divalent Cu, the gap in r²SCAN with a U missed measured ones by 0.4 eV on average, and was from 1.0 too narrow to 0.4 too wide.", "r²SCAN+U can choose the wrong magnetic order, or give one to a crystal that really has none.", "Where Cu is beyond divalent, the gap and the moments can be false: r²SCAN with a U gave both to LaCuO₃, whose films are paramagnetic metals (Wang et al., arXiv:2504.07369, 2025)."], "caution": "The crystal's structure or ground state is in some doubt; see the notes after the results.", "structure": {"cell": {"a": 8.874, "c": 5.526}, "sites": [["Bi", "8c", 0.1698, 0.6698, 0], ["Cu", "4a", 0, 0, 0.2051], ["O", "16d", 0.1122, 0.1865, 0.1893]], "relaxed_in": "r²SCAN+U (U = 3 eV on Cu)", "starting_structure": "a calculated one from the Alexandria database"}, "values": {"mean_charges_e": {"Bi": 1.8, "Cu": 1.13, "O": -1.18}, "mean_basin_volumes_Å3": {"Bi": 23.2, "Cu": 10.1, "O": 13.1}}, "ground_state": {"method": "r²SCAN+U", "program": "our DFT code", "energy_above_hull_meV_per_atom": 91, "magnetic_order": "antiferromagnetic"}, "notes_on_the_results": {"notes": ["The remaining notes are on the crystal's structure and ground state.", "The crystal lies 91 meV per atom above another structure of this formula, a measured one (COD 1006031) in space group P4/ncc."]}, "run_times": {"this_property": ["Our DFT code, r²SCAN+U single point with Bader charges (14 atoms, 180 k-points, spin-polarised): 29 s on 16 vCPUs (AMD EPYC)."]}}